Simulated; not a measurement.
{"formula": "Sc8CuGa2", "space_group": "C2/m", "property": "orbital make-up of the electronic states", "method": {"name": "r²SCAN, with Löwdin's projections of the states", "program": "our DFT code", "known_error": "In our tests on 61 crystals, our DFT code and VASP agreed within 0.05 eV on a centre and 1 point on a share nine times in ten, but another choice of orbitals often changes a share by 10 to 60% of itself, and typically moves a centre by 0.1 eV, or by 0.3 for an early metal's d and 0.7 for a metal's p."}, "notes": ["Our DFT code projects the states on free atoms' orbitals, made orthogonal by Löwdin's method, and our own script averages over energy, so counts and shares are approximate.", "A shell's centre is the mean energy of the middle 80% of its filled states, over all its element's atoms, and its marks are the means around their 10% and 90% points. Its count includes its share of the bonds, so a formally empty shell has one too.", "Energies are from the Fermi level, and states are counted down to −12 eV, or −17 for Sc 3d, Ga 4s and Ga 4p. A shell may have gaps between its marks, so its centre is a mean and needn't be a level. Weight in a distant band can pull a mark far out, and the centre too.", "Densities of states are of both spins, and are converged to about 5%, except beside narrow peaks and in dips. Those at the Fermi level are averaged over about 0.1 eV, so beside a steep edge they take in its tail.", "The rest of the states lies in shells that aren't named, such as most elements' outer s, or in no orbital, as between the atoms. Most metals' empty p shells aren't projected on, so their neighbours' counts and shares take in part of that weight.", "The d shell of Sc is wide enough to take in part of the neighbours' states, so its weight in the filled states and at the Fermi level can be too high."], "caution": "The crystal's structure or ground state is in some doubt; see the notes after the results.", "values": {"filled_shells": {"Sc 3d": {"electrons_per_atom": 1.9, "centre_eV": -1.18, "lower_mark_eV": -3.5, "upper_mark_eV": -0.2}, "Cu 3d": {"electrons_per_atom": 9.7, "centre_eV": -3.41, "lower_mark_eV": -3.5, "upper_mark_eV": -3.1}, "Ga 4s": {"electrons_per_atom": 1.3, "centre_eV": -6.59, "lower_mark_eV": -7.4, "upper_mark_eV": -4.2}, "Ga 4p": {"electrons_per_atom": 2.9, "centre_eV": -2.02, "lower_mark_eV": -3.5, "upper_mark_eV": -0.8}}, "states_at_the_fermi_level_per_eV_per_atom": 0.65, "mean_states_per_eV_per_atom_in_ranges_from_the_fermi_level": {"−1.5 to 0 eV": 0.88, "−0.3 to 0 eV": 1.03, "0 to 0.3 eV": 0.78, "0 to 1.5 eV": 1.2}, "shares_at_the_fermi_level_percent": {"Sc 3d": 82, "Ga 4p": 4, "Cu 3d": 2, "the rest": 12}, "states_at_the_fermi_level_per_eV_per_atom_of_its_element": {"Sc 3d": 0.73, "Cu 3d": 0.13, "Ga 4s": 0.009, "Ga 4p": 0.14}}, "structure": {"cell": {"a": 16.936, "b": 4.611, "c": 6.195, "beta": 104.79}, "sites": [["Sc", "4i", 0.0918, 0, 0.4598], ["Sc", "4i", 0.1553, 0, 0.9728], ["Sc", "4i", 0.2921, 0, 0.6923], ["Sc", "4i", 0.4779, 0, 0.2212], ["Cu", "2a", 0, 0, 0], ["Ga", "4i", 0.3152, 0, 0.2624]], "relaxed_in": "r²SCAN", "starting_structure": "a calculated one from the Alexandria database"}, "ground_state": {"method": "r²SCAN", "program": "our DFT code", "energy_above_hull_meV_per_atom": 68, "magnetic_order": "antiferromagnetic", "kind_of_order_is_decided_in_this_method": false}, "notes_on_the_results": {"notes": ["Within 1.5 eV of the Fermi level the density of states, per eV and atom and averaged over about 0.1 eV, is highest (1.41) at +1.25 eV. Within 1.5 eV of the Fermi level it is lowest (0.52) at −0.70 eV.", "The remaining notes are on the crystal's structure and ground state.", "The magnetic order is undecided, since the lowest states are too close to rank with confidence. DFT often gives a metal weak moments that the real one lacks, so this one's may not be real."]}, "run_times": {"this_property": ["Our DFT code, r²SCAN single point with density of states (22 atoms, 144 k-points, 616-point k-mesh for the density of states, spin-polarised): 6.3 min on 16 vCPUs (AMD EPYC)."]}}